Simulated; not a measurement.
{"formula": "V4GeC2", "space_group": "Cmcm", "property": "electric field gradients and quadrupole couplings", "method": {"name": "r²SCAN", "program": "dft", "known_error": "In our tests on 74 crystals, 83 quadrupole couplings of various elements lay typically 10% from the measured ones, and within 25% four times in five, though small ones can be far off."}, "notes": ["The gradients are for atoms at rest. Vzz is the tensor's principal value of largest size. A coupling is the size of eQVzz/h, for the isotope's tabulated quadrupole moment Q (Stone, IAEA, INDC(NDS)-0833, 2021). A site's number counts its element's sites in the structure's order."], "caution": "Some of these results are doubtful; see the notes after them.", "structure": {"cell": {"a": 3.063, "b": 9.874, "c": 10.325}, "sites": [["V", "4a", 0, 0, 0], ["V", "4c", 0, 0.4131, 0.25], ["V", "8f", 0, 0.2595, 0.6059], ["Ge", "4c", 0, 0.1069, 0.25], ["C", "8f", 0, 0.3648, 0.0601]], "relaxed_in": "r²SCAN", "starting_structure": "a calculated one from the Alexandria database"}, "values": {"sites": {"V1": {"Vzz_1e21_V_per_m2": 6.21, "asymmetry": 0.48, "Vzz_axis": "at 87° to its shortest bond (to C)", "isotope": "51V", "quadrupole_coupling_size_MHz": 7.81, "highest_NQR_line_MHz": 1.63}, "V2": {"Vzz_1e21_V_per_m2": -5.71, "asymmetry": 0.88, "Vzz_axis": "along c", "isotope": "51V", "quadrupole_coupling_size_MHz": 7.18, "highest_NQR_line_MHz": 1.41}, "V3": {"Vzz_1e21_V_per_m2": -4.03, "asymmetry": 0.62, "Vzz_axis": "towards a neighbouring C", "isotope": "51V", "quadrupole_coupling_size_MHz": 5.07, "highest_NQR_line_MHz": 1.04}, "Ge": {"Vzz_1e21_V_per_m2": 1.87, "asymmetry": 0.98, "isotope": "73Ge", "quadrupole_coupling_size_MHz": 8.85, "highest_NQR_line_MHz": 1.36}, "C": {"Vzz_1e21_V_per_m2": -0.63, "asymmetry": 0.4}}}, "ground_state": {"method": "r²SCAN", "program": "dft", "energy_above_hull_meV_per_atom": 35, "magnetic_order": "none"}, "notes_on_the_results": {"notes": ["By Löwdin's projections, V1's d orbitals hold 3.85 electrons, and dxy + dx²−y² − (dxz + dyz)/2 − dz² is −0.07, with z along the axis of Vzz; V2's d orbitals hold 3.95 electrons, and dxy + dx²−y² − (dxz + dyz)/2 − dz² is +0.09, with z along the axis of Vzz; V3's d orbitals hold 3.95 electrons, and dxy + dx²−y² − (dxz + dyz)/2 − dz² is −0.13, with z along the axis of Vzz. These counts move charge from anions to cations, so they compare only between sites with like neighbours, and to about 0.03 electron. A positive imbalance makes Vzz more positive, but uneven p orbitals, which aren't counted, often outweigh it.", "At Ge and C, a coarser mesh of k-points may change the gradient by up to a quarter, or by 0.04 × 10²¹ V/m² where it is small.", "Where the asymmetry is near 1, Vzz's sign and axis say little."]}, "run_times": {"this_property": ["r²SCAN single point with electric field gradients, 2 runs (14 atoms): 12 s (576 k-points) and 19 s (1,176 k-points) on 16 vCPUs (AMD EPYC).", "r²SCAN single point (14 atoms, 576 k-points): 14 s on 16 vCPUs (AMD EPYC).", "Together these used 12 vCPU-minutes."]}}